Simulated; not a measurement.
{"formula": "CaCuP2O7", "space_group": "P2_1/c", "property": "magnetic ground state among collinear orders", "method": {"name": "r²SCAN", "program": "dft", "known_error": "On insulators without a U in our tests, it told rightly whether a magnet has a net moment or is an antiferromagnet in 124 of 135, missed measured ordered moments by 0.4 μB on average, and gave an order to 9 of 22 that really have none. Its competing phases and elements may have used one too. Put on one zero, their energies agreed within 0.13 meV per atom in nine of ten, but about one magnetic run in fifty ended in another state."}, "notes": ["The moments are spins alone, and a site's is that within a sphere whose radius is about 0.4 of its atom's shortest bond.", "A label such as O3 counts that element's sites, in the structure's order."], "caution": "Some of these results are doubtful; see the notes after them.", "structure": {"cell": {"a": 5.233, "b": 8.035, "c": 13.256, "beta": 111.72}, "sites": [["Ca", "4e", 0.0126, 0.1786, 0.2242], ["Cu", "4e", 0.3163, 0.64, 0.6109], ["P", "4e", 0.3265, 0.2011, 0.0148], ["P", "4e", 0.4108, 0.0277, 0.6643], ["O", "4e", 0.1158, 0.1851, 0.9018], ["O", "4e", 0.1782, 0.0434, 0.7054], ["O", "4e", 0.2517, 0.1021, 0.0995], ["O", "4e", 0.3108, 0.1059, 0.5455], ["O", "4e", 0.3303, 0.6229, 0.7657], ["O", "4e", 0.3738, 0.6653, 0.4716], ["O", "4e", 0.498, 0.6496, 0.1547]], "relaxed_in": "r²SCAN", "starting_structure": "a measured one from the Crystallography Open Database"}, "values": {"magnetic_order": "antiferromagnetic", "kind_of_order_is_decided_in_this_method": true, "net_moment_μB_per_formula_unit": 0.0, "site_moments_μB": {"Cu": [0.72, -0.72], "O3": [0.05, -0.05], "O5": [0.04, -0.04], "O6": [0.06, -0.06], "O7": [0.05, -0.05]}, "list_of_orders": [{"order": "the ground state's order (spins opposed in none of the Cu–Cu pairs at 4.18 Å, none at 4.65 Å and all at 5.31 Å)", "energy_meV_per_magnetic_atom": -0.8}, {"order": "spins opposed in all of the Cu–Cu pairs at 4.18 Å, none at 4.65 Å and all at 5.31 Å", "energy_meV_per_magnetic_atom": -0.8}, {"order": "spins opposed in none of the Cu–Cu pairs at 4.18 Å, none at 4.65 Å and half at 5.31 Å", "energy_meV_per_magnetic_atom": -0.4}, {"order": "spins opposed in all of the Cu–Cu pairs at 4.18 Å, none at 4.65 Å and half at 5.31 Å", "energy_meV_per_magnetic_atom": -0.3}, {"order": "parallel spins", "energy_meV_per_magnetic_atom": 0}]}, "ground_state": {"method": "r²SCAN", "program": "dft", "energy_above_hull_meV_per_atom": 0}, "notes_on_the_results": {"notes": ["By their coarse meshes of k-points, the list's energies can be several meV off.", "The lowest orders that were compared lie within 1 meV per magnetic atom of each other, so in this method the crystal would order only below about 10 K, if at all, unless other pairs of spins couple more strongly.", "Learned potentials relaxed some other structures of this formula and put them higher, and DFT didn't calculate them, so one may still be lower.", "Spins are parallel out to 5.23 Å, and opposed in all of the Cu–Cu pairs at 5.31 Å and in none at 6.77 Å. The spins form (001) layers 2.7 to 3.4 Å apart, two up and two down.", "This is the lowest state found from 14 collinear starts. The list's distances and energies, per Cu, are from rougher runs with fewer k-points, on the structure relaxed from parallel spins. With the full k-points, and relaxed only where that promised a gain, this state lies 0.8 meV per Cu below parallel spins. Relaxing this order promised next to no gain, so its structure is the one to which the parallel start relaxed. The list leaves out further states, from −0.2 up.", "Without a U, the gap in r²SCAN of a compound with moments on an open d shell can be several times too narrow."]}}